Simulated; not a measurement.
{"formula": "Tl2RhCl6", "space_group": "R-3", "property": "plasma frequency and Fermi velocity", "method": {"name": "r²SCAN+rVV10", "program": "The DFT code and BoltzTraP2 26.3.1", "known_error": "In our tests on 28 metals, its plasma frequencies missed the measured ones by 13% in the median and were mostly too high, most of all in the magnets Fe and FeSn, at 1.7 and 2.6 times the measured."}, "notes": ["BoltzTraP2 interpolated the bands from 172 irreducible k-points. The sums over the Fermi surface are at 300 K, without spin–orbit coupling. The plasma frequency is Drude's, unscreened. All electrons are taken to have one mean free path λ, which isn't calculated. Correlations that make electrons heavier are left out.", "These are the figures of the magnetic order that is given, and can change much with that order.", "The remaining notes are on the crystal's structure and ground state.", "Without a U, r²SCAN+rVV10 can turn an insulating oxide or halide with moments into a metal.", "The magnetic orders were compared without spin–orbit coupling, which is strong on Rh, and can change which is lowest.", "r²SCAN+rVV10 can give a metal moments that are too large, or that the real one lacks, and can choose the wrong order."], "values": {"plasma_frequency_eV": 1.57, "rms_fermi_velocity_1e5_m_per_s": 2.19, "resistivity_times_mean_free_path_1e-16_ohm_m2": 46.5, "lowest_plasma_frequency_eV": 1.53, "highest_plasma_frequency_eV": 1.64, "resistivity_times_mean_free_path_along_best_axis_1e-16_ohm_m2": 42.8, "resistivity_times_mean_free_path_along_worst_axis_1e-16_ohm_m2": 48.5, "spin_polarisation_of_current_percent": -86}, "structure": {"cell": {"a": 6.811, "c": 16.365}, "sites": [["Tl", "6c", 0, 0, 0.2532], ["Rh", "3a", 0, 0, 0], ["Cl", "18f", 0.0143, 0.4733, 0.7479]], "relaxed_in": "r²SCAN+rVV10", "starting_structure": "a calculated one, made by putting other elements into a structure from the Materials Project or the Crystallography Open Database and relaxing it with the learned potential PET-OMat"}, "ground_state": {"method": "r²SCAN+rVV10", "program": "dft", "energy_above_hull_meV_per_atom": 23, "magnetic_order": "ferromagnetic"}, "notes_on_the_results": {"notes": ["The plasma frequency is 1.53 eV in the ab plane and 1.64 along c, with a root mean square of 1.57.", "The resistivity times λ is 48.5 × 10⁻¹⁶ Ω m² in the ab plane and 42.8 along c, with a harmonic mean of 46.5.", "The mean plasma frequency is 0.41 eV for the majority spin and 1.51 eV for the minority spin, which add in squares. In these sums the two spins have 0.09 and 0.39 states per eV and atom, with root-mean-square velocities of 1.34 and 2.34 × 10⁵ m/s. With one relaxation time, the current's spin polarisation is 86%, in favour of the minority spin."]}, "run_times": {"this_property": ["r²SCAN+rVV10 single point with band energies, 3 runs (9 atoms, 484 k-points, spin-polarised): from 11 s (bands at 60 k-points) to 43 s (bands at 320 k-points) on 16 vCPUs (Intel Xeon), summing to 76 s.", "BoltzTraP2, band interpolation and Boltzmann transport, 2 runs (9 atoms, 8 bands): 3 s (172 irreducible k-points) and 4 s (60 irreducible k-points) on 4 vCPUs (AMD EPYC).", "Together these used 21 vCPU-minutes."]}}